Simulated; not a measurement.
{"formula": "Mn2Si2O7", "space_group": "C2/m", "property": "refractive index and optical absorption", "method": {"name": "r²SCAN+U by independent particles, moved to HSE06's gap, without excitons, local fields, phonons or spin–orbit coupling", "program": "dft", "known_error": "We have no test on magnets, and in our tests on 54 other crystals with direct gaps over 1.2 eV, it missed the refractive index measured below the gap by 3% on average."}, "notes": ["In a magnet one shift for all transitions is crude, and those within an ion's own shell, which colour many such crystals, are missing.", "The onsets share the error of HSE06's gap. In our tests on 44 magnetic insulators of 3d metals, HSE06 missed the measured gap, mostly an edge of absorption, by 0.7 eV on average, and was usually too wide.", "Coordinates of k are in the reciprocal axes of the conventional cell.", "The remaining notes are on the crystal's structure and ground state.", "In our tests on oxides, the gap in r²SCAN with a U missed measured ones by 0.5 eV on average, and was about as often too wide as too narrow.", "r²SCAN+U can choose the wrong magnetic order, or give one to a crystal that really has none."], "caution": "The crystal's structure or ground state is in some doubt; see the notes after the results.", "structure": {"cell": {"a": 6.753, "b": 8.069, "c": 4.753, "beta": 109.55}, "sites": [["Mn", "4g", 0, 0.3133, 0], ["Si", "4i", 0.2042, 0, 0.4037], ["O", "2c", 0, 0, 0.5], ["O", "4i", 0.3983, 0, 0.7264], ["O", "8j", 0.2112, 0.1644, 0.2125]], "relaxed_in": "r²SCAN+U (U = 1.7 eV on Mn)", "starting_structure": "a calculated one from the Open Quantum Materials Database"}, "values": {"refractive_index_at_long_wavelengths": 1.88, "electronic_permittivity": 3.53, "refractive_index_at_589_nm": 1.93, "refractive_index_at_589_nm_by_polarisation": {"at 32° from c": 1.76, "at 51° from a": 2.0, "along b": 2.03}, "birefringence_at_long_wavelengths": 0.232, "birefringence_at_589_nm": 0.266, "abbe_number": 21, "onset_of_direct_absorption_at_1_per_μm_eV": 3.58, "onset_above_band_gap_eV": 0.11, "onset_of_direct_absorption_at_10_per_μm_eV": 3.99, "direct_absorption_at_589_nm_per_μm": 0, "efficiency_of_an_ideal_solar_cell_0.5_μm_thick_by_direct_absorption_percent": 0.9}, "ground_state": {"method": "r²SCAN+U", "program": "dft", "energy_above_hull_meV_per_atom": 56, "magnetic_order": "antiferromagnetic"}, "notes_on_the_results": {"notes": ["Every transition is moved up by 1.52 eV, which makes the least direct gap 3.51 eV, as in HSE06. The band gap in HSE06 is 3.47 eV, and without phonons nothing is absorbed between the two.", "The transition across r²SCAN+U's least direct gap, at the zone-boundary point k = (1, 0, −0.5), is weak: its Kane energy 2|p|²/m is 0.05 eV, as a mean over polarisations. No transition at that point up to 3.0 eV higher has a mean Kane energy of 1 eV.", "Some polarisation reaches 1 per μm at 3.53 eV, and at 3.80 eV all of them do, a spread of 0.27 eV. The first polarisation lies at 19° from a and the last at 39° from c, 90° apart.", "Up to 11 eV, the mean ε₂, smoothed by 0.1 eV, has peaks of 2.1 at 4.3 eV, 1.6 at 5.1 eV, 3.3 at 6.7 eV and 1.8 at 9.5 eV.", "The remaining notes are on the crystal's structure and ground state.", "In rougher runs, whose k-points may differ, another magnetic order lies only 2.0 meV per Mn above the one that is given, and has a gap in r²SCAN+U that is about 0.6 eV narrower."]}, "run_times": {"this_property": ["HSE06 single point with band energies (11 atoms, 75 k-points, bands at 6 k-points, spin-polarised): 28 s on 16 vCPUs (AMD EPYC).", "r²SCAN+U single point with independent-particle optics (11 atoms, 324 k-points, 80 bands, k·p interpolation between the k-points, spin-polarised): 46 s on 16 vCPUs (AMD EPYC).", "r²SCAN+U single point with independent-particle optics (11 atoms, 324 k-points, 1 k-point for the optics, 26 empty bands, spin-polarised): 40 s on 16 vCPUs (AMD EPYC).", "Together these used 30 vCPU-minutes."]}}